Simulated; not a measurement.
{"property": "adsorption energy", "adsorbate": "TiI4", "adsorbate_name": "titanium tetraiodide", "adsorbate_formula": "I4Ti", "surface": "bare anatase TiO₂(101)", "series": ["Adsorption of compounds of Ti on bare anatase TiO₂(101), changing the ligands", "Adsorption of the compounds MI4 on bare anatase TiO₂(101), changing the central atom M", "Adsorption of TiI4 on bare oxides, changing the oxide"], "definition": "The energy of the slab with one adsorbate, less those of the relaxed clean slab and the free adsorbate, so that a negative one means binding. It has no zero-point, thermal or spin–orbit term.", "method": "Plane-wave PAW DFT, with a dipole correction and Gaussian smearing of 0.01 eV, extrapolated to none. r²SCAN+rVV10 relaxed the slabs at a cutoff of 570 eV with the Γ point. rev-vdW-DF2, RPBE-D3, HSE06-D3 and ωB97M-V are self-consistent single points on those structures, at 510 eV (570 for ωB97M-V). D3 is the dftd3 library's, with zero damping for RPBE and Becke–Johnson damping for HSE06. The free adsorbate is in a box, at Γ. The DFT code's cutoffs are the middle of a smooth edge, and its single points have its search for lower electronic states. The slab's runs have no spin, and that with the adsorbate was tested for a magnetic state.", "slab": "The slab was cut from the bulk crystal, with 4 corrugated layers, of which the lowest is held. Its back is bare and relaxed. Its cell has 96 O and 48 Ti, and one adsorbate on one side, which is 0.86 per nm².", "search": "The learned potential PET-MAD with D3 and another learned potential proposed poses from 208 starts and 48 further moves. DFT took a few steps in 6 trials, and went on to relax 3. The search was for the whole molecule, and didn't look for its reactions, whose products may lie much lower. Starts were put in contact, so a barrier may lie between the gas and a structure here.", "known_errors": "Against 25 measured energies of small molecules on bare MgO, TiO₂ and ZnO, r²SCAN+rVV10 passed our check. It missed them by 0.12 eV on average (20% of their mean), always binding too strongly, and changes between like cases by 0.08 eV (23%). The other methods' errors in the energies were 9% in rev-vdW-DF2, 17% in RPBE-D3, 24% in HSE06-D3 and 19% in ωB97M-V. None of those adsorbates had I or Ti, so this case counts as unchecked. In 76 adsorptions of molecules on silicon and, less often, its oxide and nitride, mostly weak ones, the mean differences from our values corrected to CCSD(T) were 8% (0.05 eV) for r²SCAN+rVV10, 10% for rev-vdW-DF2, 12% for ωB97M-V, 15% for RPBE-D3 and 17% for HSE06-D3. In 70 random cases, two searches that were at least as thorough as this one differed by over 0.05 eV in five (by up to 1.2 eV, or about 50%), and in a sixth only one of them found a minimum with the molecule whole. So a lower structure is missed in a few per cent or more. In 25 cases, 1.3 to 2 times the area moved the energy by 0.02 eV on average (1%), and 0.19 at most. In 27 cases on nine crystalline faces, a slab half as thick again moved it by 0.01 eV on average (1%) and 0.08 at most, but on rutile TiO₂(110) the thickness moved it by up to 0.3 eV (12%).", "adsorption_energy_eV": {"r²SCAN+rVV10": -1.81, "rev-vdW-DF2": -1.44, "RPBE-D3": -1.37, "HSE06-D3": -2.46, "ωB97M-V": -1.96}, "agreement": "The 5 functionals agree on the sign. They span 1.09 eV, or 60% of r²SCAN+rVV10's value.", "log10_of_the_desorption_rate_per_s": {"about": "Only an estimate, which takes the binding energy for the barrier. Its prefactor of 1e16 per second is assumed, and could be off by two or three powers of ten. Each 0.1 eV of error in the energy is about another, and r²SCAN+rVV10 mostly binds too strongly, so the true rate is probably higher, and may lie outside the range. A reaction may come first.", "150 °C": {"r²SCAN+rVV10": -6, "range_over_the_functionals": [-13, 0]}, "300 °C": {"r²SCAN+rVV10": 0, "range_over_the_functionals": [-6, 4]}}, "in_r²SCAN+rVV10": {"geometry": {"about": "A bond here is a distance within 0.4 Å of the sum of two covalent radii, or 0.3 Å with H.", "binding": "Its Ti is bonded to 1 O of the surface; 3 of its I are each bonded to 1 Ti of the surface.", "bonds_to_the_surface": {"adsorbate Ti (which had bonds to 4 I) to surface O (which had bonds to 2 Ti)": {"ang": [1.89], "bond_index_ICOBI": [0.8]}, "adsorbate I (which had bonds to 1 Ti) to surface Ti (which had bonds to 5 O)": {"ang": [2.87, 3.12, 3.12], "bond_index_ICOBI": [0.45, 0.24, 0.24]}}, "height_of_its_lowest_Ti_over_the_outermost_O_ang": 1.98, "its_most_changed_bonds_free_and_adsorbed_ang": {"I–Ti": [[2.542, 2.789], [2.542, 2.647], [2.542, 2.633], [2.542, 2.633]]}, "largest_move_in_the_slab_but_for_H_ang": {"O": 0.26}, "shortest_distance_to_its_periodic_images_ang": 6.12}, "parts_of_the_energy_eV": {"straining_the_slab": 1.17, "straining_the_adsorbate": 1.35, "between_its_periodic_images_without_the_slab": -0.02, "joining_the_two_in_those_shapes": -4.31}, "rVV10's_term_within_the_whole_eV": -0.71, "bader_charges_e": {"net_on_the_adsorbate's_atoms": 0.11, "at_its_closest_bonds_before_and_after": {"adsorbate Ti (which had bonds to 4 I)": [1.68, 1.85], "surface O (which had bonds to 2 Ti)": [-1.04, -1.21], "adsorbate I (which had bonds to 1 Ti)": [-0.42, -0.45], "surface Ti (which had bonds to 5 O)": [2.29, 2.29]}}, "dipole_of_the_free_adsorbate_debye": 0.01, "shift_of_the_vacuum_level_on_adsorption_eV": 0.45, "vibrations": {"about": "Harmonic and unscaled. The slab is fixed but for atoms bonded to the adsorbate (unless 6.5 or more times as heavy as their partner), so some modes are partly the slab's. The zero-point change is with all of it fixed. The adsorbed list has only modes with over 12% of their kinetic energy on the adsorbate, so it may lack the Ti–O and I–Ti stretching against the surface, in which mostly the slab's lighter atom moves. Modes against the surface are rough, and those under 100 cm⁻¹ aren't listed.", "free_per_cm": [330, 329, 329, 162], "adsorbed_per_cm": [337, 330, 324, 274, 268, 264, 251, 241, 129, 119, 100], "change_of_zero_point_energy_on_adsorption_eV": 0.02}, "other_relaxed_structures": [{"binding": "Its Ti is bonded to 2 O of the surface; 3 of its I are each bonded to 1 Ti of the surface.", "closest_bonds": ["adsorbate Ti (which had bonds to 4 I) to surface O (which had bonds to 2 Ti), 1.94 Å", "adsorbate Ti (which had bonds to 4 I) to surface O (which had bonds to 2 Ti), 1.94 Å"], "energy_from_the_same_zero_eV": -1.65}, {"binding": "Its Ti is bonded to 1 O of the surface; 2 of its I are each bonded to 1 Ti of the surface.", "closest_bonds": ["adsorbate Ti (which had bonds to 4 I) to surface O (which had bonds to 2 Ti), 1.83 Å", "adsorbate I (which had bonds to 1 Ti) to surface Ti (which had bonds to 5 O), 2.87 Å"], "energy_from_the_same_zero_eV": -1.62}], "structure": {"about": "In Å, from the slab's nearest atom, with z along the outward normal.", "cell_ang": [[11.325, 0.0, 0.0], [0.0, 10.247, 0.0], [0.0, 0.0, 34.0]], "adsorbate": ["Ti 0.00 0.35 1.86", "I -2.03 2.03 1.90", "I 0.00 -2.44 1.90", "I 0.00 0.11 4.49", "I 2.03 2.03 1.89"], "nearest_atoms_of_the_slab": ["O 0.00 0.00 0.00", "Ti 0.00 -1.86 -0.91", "Ti 1.90 3.35 -0.92", "Ti -1.90 3.35 -0.92", "O -1.92 -2.24 -0.85", "O 1.92 -2.24 -0.85", "O 3.79 2.86 -0.84", "O -3.79 2.86 -0.84", "O 3.78 -0.16 -0.17", "O -3.78 -0.16 -0.17", "O 0.00 2.88 -0.86", "O 1.89 1.41 -1.59", "O -1.89 1.41 -1.59", "O 1.89 5.00 -0.12", "O -1.89 5.00 -0.12", "Ti 0.00 1.08 -1.67", "O 0.00 -3.66 -1.54"]}}, "orbital_levels_from_the_vacuum_eV": {"about": "A thin slab's edges differ from a thick crystal's, and may be those of either face. An empty level within 1.2 eV of the vacuum is left out.", "r²SCAN+rVV10": {"clean_slab_over_the_whole_zone": {"highest_filled": -7.73, "lowest_empty": -4.96}, "free_adsorbate": {"highest_filled": -7.0, "lowest_empty": -4.37}, "clean_slab_on_the_mesh": {"highest_filled": -7.85, "lowest_empty": -4.96}, "with_the_adsorbate_on_the_mesh": {"highest_filled": -6.7, "lowest_empty": -5.41, "shares_of_those_on_the_adsorbate": [0.93, 0.0]}}, "HSE06": {"clean_slab_over_the_whole_zone": {"highest_filled": -8.46, "lowest_empty": -4.55}, "free_adsorbate": {"highest_filled": -7.4, "lowest_empty": -4.02}, "clean_slab_on_the_mesh": {"highest_filled": -8.58, "lowest_empty": -4.55}, "with_the_adsorbate_on_the_mesh": {"highest_filled": -7.07, "lowest_empty": -5.03, "shares_of_those_on_the_adsorbate": [0.93, 0.0]}}}, "runs_below": "They are those on the slab with its adsorbate, and any that ran out of memory. The references' had like inputs, and are left out with their warnings. The first steps were stopped after six on purpose, which the DFT code can call a failure.", "run_times": ["relaxations with a learned potential, and not DFT (149 atoms): 18 s on one shared H100.", "search for poses with the learned potential PET-MAD-S 1.6.0 and D3 (149 atoms): 1,256 s on 16 vCPUs (AMD EPYC).", "r²SCAN+rVV10 first steps from several poses in the DFT code, 2 runs (149 atoms): 229 to 358 s each on 8 vCPUs (AMD EPYC).", "r²SCAN+rVV10 relaxation (149 atoms): 100 s on 8 vCPUs (AMD EPYC).", "r²SCAN+rVV10 forces at displaced structures, for vibrations, in the DFT code (149 atoms): 7,472 s on 8 vCPUs (Intel Xeon).", "r²SCAN+rVV10 single point, 3 runs (149 atoms): 226 to 425 s each on 8 vCPUs (AMD EPYC).", "rev-vdW-DF2 and RPBE single points (149 atoms): 85 s on 8 vCPUs (AMD EPYC).", "HSE06 single point (149 atoms): 846 s on 8 vCPUs (AMD EPYC).", "run in the DFT code that needed more memory: 2,630 s on 8 vCPUs (Intel Xeon).", "ωB97M-V single point (149 atoms): 1,191 s on 16 vCPUs (AMD EPYC)."]}